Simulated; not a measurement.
{"formula": "Li7NbO6", "space_group": "R3", "property": "point defect", "of": {"defect": "V on Li's site", "site": ["Li", "9b", 0.0065, 0.3886, 0.4619]}, "method": {"name": "DD-RSH-CAM supercell at one k-point, with the atoms held where r²SCAN left them after a search in PBEsol, and corrected for its size", "program": "VASP 6.6.1, with our DFT code for the band gap and the permittivities, and pydefect 0.10.1 for the correction", "known_error": "Only four levels of V to Ni in semiconductors were checked, which were 0.5 eV from measured ones on average and up to 1.2."}, "notes": ["The remaining notes are on the crystal's structure and ground state.", "In a wide-gap oxide of Ti, V, Nb, Ta, Mo or W, the gap in r²SCAN is typically 0 to 15% below the measured edge of absorption, by our tests."], "caution": "Some of these results are doubtful; see the notes after them.", "structure": {"cell": {"a": 5.516, "c": 14.576}, "sites": [["Li", "3a", 0, 0, 0], ["Li", "9b", 0.0065, 0.3886, 0.4619], ["Li", "9b", 0.0151, 0.7278, 0.5645], ["Nb", "3a", 0, 0, 0.3477], ["O", "9b", 0.0486, 0.6771, 0.095], ["O", "9b", 0.0549, 0.3531, 0.932]], "relaxed_in": "r²SCAN", "starting_structure": "a calculated one from the Materials Project"}, "values": {"stable_charges": null, "transition_levels": null}, "ground_state": {"method": "r²SCAN", "program": "our DFT code", "energy_above_hull_meV_per_atom": 39, "magnetic_order": "none"}, "notes_on_the_results": {"notes": ["The perfect crystal gains by a distortion that a defect or a carrier set off in another calculation, so it is probably unstable at 0 K, and these numbers are for the undistorted form.", "Charges from +4 to −2 were calculated, in a supercell of 84 atoms whose images lie 9.7 Å apart. There, at one mean-value k-point, away from Γ, VASP relaxed 42 defect structures with PBEsol, and then, with r²SCAN, the best at each charge that the defect held. A relaxation stops, often at its first step in the second functional, once it is predicted to gain under 4 meV more in the first or 8 meV in the second, and that gain is counted. One that runs out of steps may have up to 50 meV left. The size correction (after Kumagai and Oba) uses a static permittivity of 12.5 to 15.8 by axis. Of two sites it is on the one that is lowest at a charge of +4, by 0.74 eV in PBEsol. Its other charges were started only there, and on another site its levels may differ.", "VASP then ran DD-RSH-CAM on eight of the defect's structures and on the perfect cell, with the atoms held. Those are the states that were stable in r²SCAN or might become so, with any other spin that lay lowest in PBEsol but that neither of the two could hold, and the hybrid hasn't tested any other charge. The valence-band top is the perfect cell's highest level, moved by r²SCAN's step from its k-point to the true top, and the gap of 7.3 eV is DD-RSH-CAM's by our DFT code. DD-RSH-CAM's share of exact exchange falls from 100% at short range to 30% at long range, which is the inverse of the crystal's electronic permittivity, and is half way between at 0.4 Å. Where a band edge is made of d levels whose shell isn't full, DD-RSH-CAM's gap can be far too wide: by 1 to 3 eV in the monoxides from MnO to NiO (Liu et al., 2020, J. Phys.: Condens. Matter 32, 015502). In our tests it is 0.7 eV too wide in TiO₂, whose shell is empty, and in LiCoO₂, whose cobalt has no moment, it is 6.5 eV where HSE06 gives 4.2.", "Its levels in DD-RSH-CAM aren't settled, since not every run finished soundly.", "Counting from the valence-band top, the study from r²SCAN's energies, in HSE06's gap of 5.4 eV, has (+4/+3) at 1.87 eV; (+3/+2) at 2.44 eV; (+2/+1) at 3.53 eV; (+1/0) at 4.16 eV; (0/−1) at 4.83 eV. That puts (+4/+3) 3.49 eV, (+3/+2) 2.92 eV, (+2/+1) 1.83 eV, (+1/0) 1.20 eV and (0/−1) 0.53 eV below HSE06's conduction-band bottom.", "These further numbers aren't settled. By DD-RSH-CAM's own states, at +4, +3, +2, +1, 0, −1 and −2, (+4/+3) lies 1.90 eV above the valence-band top, (+3/+2) lies 2.95 eV above the valence-band top, (+2/+1) lies 2.53 eV below the conduction-band bottom, (+1/0) lies 2.16 eV below the conduction-band bottom, (0/−1) lies 1.45 eV below the conduction-band bottom and (−1/−2) lies 0.79 eV below the conduction-band bottom."]}, "run_times": {"this_property": ["Our DFT code, r²SCAN DFPT permittivity and Born charges with their ground state (14 atoms, 4×4×4 k-mesh, further k-points of its own for the field's response): 9 s on 16 vCPUs (AMD EPYC).", "Our DFT code, RPA@r²SCAN dielectric matrix at one q-point with its ground state (14 atoms, 4 k-points, 1,149 empty bands, 150 eV screening cutoff): 10 s on 16 vCPUs (AMD EPYC).", "Our DFT code, DD-RSH-CAM single point (14 atoms, 50 k-points): 24 s on 16 vCPUs (AMD EPYC).", "Our DFT code, DD-RSH-CAM's screened stand-in single point with band energies (14 atoms, 50 k-points, bands at 4 k-points): 39 s on 16 vCPUs (AMD EPYC).", "Our DFT code, r²SCAN single point (14 atoms, 4×4×4 k-mesh): 5 s on 4 vCPUs (Intel Xeon Platinum 8124M).", "Our DFT code, HSE06 single point with band energies (14 atoms, 50 k-points, bands at 4 k-points): 50 s on 16 vCPUs (Intel Xeon).", "Our DFT code, r²SCAN single point with band energies (14 atoms, 196 k-points, bands at 4 k-points): 6 s on 4 vCPUs (AMD EPYC 9R45).", "Our DFT code, r²SCAN DFPT Γ-point phonons, permittivity and Born charges with their ground state (14 atoms, 4×4×4 k-mesh, further k-points of its own for the field's response): 20 s on 16 vCPUs (AMD EPYC).", "pydefect, finite-size charge corrections, 48 runs: 1 to 4 s each on 4 vCPUs, summing to 1.8 min.", "Its runs, timed or not, include those on the perfect crystal, and the semilocal search for the defect's structures."]}}